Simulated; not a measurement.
{"formula": "Hg3MnS2F6", "space_group": "P-3m1", "property": "magnetic ground state among collinear orders", "method": {"name": "r²SCAN+U+rVV10 (U = 1.7 eV on Mn)", "program": "dft", "known_error": "On oxides and halides with a U in our tests, it told rightly whether a magnet has a net moment or is an antiferromagnet in 158 of 184, missed measured ordered moments by 0.3 μB on average, and gave an order to 10 of 11 that really have none. Its competing phases and elements may have used any of our builds. Put on one zero, their energies agreed within 0.13 meV per atom in nine of ten, but about one magnetic run in fifty ended in another state."}, "notes": ["The moments are spins alone, and a site's is that within a sphere whose radius is about 0.4 of its atom's shortest bond.", "The values with spin–orbit coupling rest on a further run, with no atom moved and the spins started along c. All the others leave it out.", "In our tests on five chlorides and bromides, the gap in r²SCAN with a U was up to 1.5 eV too narrow. We have tested no fluoride, whose gap may be several eV too narrow."], "caution": "Some of these results are doubtful; see the notes after them.", "values": {"magnetic_order": "ferromagnetic", "kind_of_order_is_decided_in_this_method": false, "net_moment_μB_per_formula_unit": 3.0, "magnetisation_T": 0.16, "site_moments_μB": {"Mn": 2.51}, "with_spin_orbit": {"sizes_of_spin_moments_μB": {"Mn": 2.51}, "net_spin_moment_μB_per_formula_unit": 3.0}, "without_it_on_the_same_k_points": {"sizes_of_spin_moments_μB": {"Mn": 2.51}, "net_spin_moment_μB_per_formula_unit": 3.0}, "list_of_orders": [{"order": "spins opposed in all of the Mn–Mn pairs at 4.46 Å and none at 7.41 Å", "energy_meV_per_magnetic_atom": -0.3}, {"order": "spins opposed in all of the Mn–Mn pairs at 4.46 Å and 2/3 at 7.41 Å", "energy_meV_per_magnetic_atom": 0.0}, {"order": "parallel spins", "energy_meV_per_magnetic_atom": 0}, {"order": "spins opposed in none of the Mn–Mn pairs at 4.46 Å and 2/3 at 7.41 Å", "energy_meV_per_magnetic_atom": 0.1}]}, "structure": {"cell": {"a": 7.409, "c": 4.459}, "sites": [["Hg", "3e", 0.5, 0, 0], ["Mn", "1b", 0, 0, 0.5], ["S", "2d", "1/3", "2/3", 0.2255], ["F", "6i", 0.1168, 0.8832, 0.2721]], "relaxed_in": "r²SCAN+U+rVV10 (U = 1.7 eV on Mn)", "starting_structure": "a calculated one, made by putting other elements into a structure from the Materials Project or the Crystallography Open Database and relaxing it with the learned potential PET-OMat"}, "ground_state": {"method": "r²SCAN+U+rVV10", "program": "dft", "energy_above_hull_meV_per_atom": 50}, "notes_on_the_results": {"notes": ["By their coarse meshes of k-points, the list's energies can be several meV off.", "The lowest orders that were compared lie within 1 meV per magnetic atom of each other, so in this method the crystal would order only below about 10 K, if at all, unless other pairs of spins couple more strongly.", "The magnetic order is undecided, since the lowest states are too close to rank with confidence. One of them has opposed spins and no net moment, and the values are for another.", "No state is clearly lower than this one, of those found from nine collinear starts. The list's distances and energies, per Mn, are from rougher runs with fewer k-points, on the structure relaxed from parallel spins. With the full k-points, and relaxed only where that promised a gain, the best other state lies 0.3 meV per Mn lower. That is so slight that parallel spins are shown by convention. The gap depends on the order: in r²SCAN+U+rVV10 and on the same k-points, another state, with opposed spins and no net moment, has a gap that is 0.13 eV wider. The list leaves out the state without moments, which lies at +3713."]}}